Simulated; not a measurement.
{"material": "MgRh", "space_group": "Pm-3m (221)", "method": "Plane-wave PAW DFT in our DFT code, on a perfect, fully ordered crystal, which may really be disordered, or stable only at another pressure or temperature. The main method, r²SCAN, relaxed it at 0 K within its space group, and searched its primitive cell for a lower electronic or magnetic state. Its Fermi surface is in r²SCAN, PBEsol, LAK (the meta-GGA of Lebeda, Aschebrock and Kümmel), HSE06 and r²SCAN with spin–orbit coupling, all from that structure and any moments, with no further search. Spin–orbit coupling is left out unless it's named. The interpolated bands were cut into sheets at a row of energies, for a thermal mean at 295 K, and Chambers's formula was summed over the electrons' semiclassical orbits on them, without magnetic breakdown. Except in any section on phonons, the scattering isn't calculated. Every state is assumed to have either the same mean free path λ or the same relaxation time, whose size then cancels from the weak-field Hall coefficient.", "definitions": "The Hall tensor R is that of E = (R B) × J, and is negative for electrons. Its mean is a third of its trace. The Hall density is 1/|eR|, from that mean, and counts the carriers only for a single round pocket. ρλ is the resistivity times an equal path, and its mean is that of the mean conductivity. The Hall mobility is the size of the mean R over the mean resistivity, so in an anisotropic metal it mixes directions. It's left out where the anisotropy is extreme, or puts it above the mobility for every choice of axes. The ballistic conductance is per area of the named plane. x lies along a, y in the plane of a and b, and z at right angles to both.", "tests": "Our tests, as shares of a Hall tensor's largest component (or of 0.5e-10 m³/C, if that is more), for assumed scattering: in the main method, finer meshes and sheets moved about 4,000 metals' tensors at 0 K by a median 0.3%, about one in 100 by over 10%, and the worst by 56%. Our own sum over the triangles stands in for the orbits where the usual sheets failed, where ρλ differs over tenfold between directions, or where the tensors at 0 and 295 K lie very far apart. In PBEsol, VASP with BoltzTraP2 repeated 131 cells of up to 8 atoms within a median 2.5% for equal paths and 5% for equal times, though a tenth were over about 20% off, and the worst 73%. The finer settings moved the mean transverse magnetoresistance at 100 T nm by a median 0.3% of itself and up to 20%, where it's over 0.001%. HSE06's k-mesh is twice as coarse as the others', and neither it nor the phonons' meshes were tested.", "lab_check": "Our Hall coefficients missed their lab check, which was fixed beforehand for equal paths. In 15 nonmagnetic compounds at room temperature, two of them silicides and none an aluminide, the main method's differed from the measured ones by a median 59%, with one sign wrong, and 5 of 14 elements' signs were wrong too. For equal times the compounds' differed by 57%, with no sign wrong. With the phonons' own scattering they differed by 39%, with no sign wrong, in the 14 that gave a value. Most of the measurements are of films or were read off figures, and three doubtful ones were left out. Other studies of three of our worst misses, which we looked for only afterwards, differ from those used by up to tenfold and lie nearer to ours, so these figures may overstate our errors up to twofold.", "series": ["Crystals in Pm-3m with 1 Rh and 1 X in the primitive cell: Hall coefficients", "Crystals in Pm-3m with 1 Mg and 1 X in the primitive cell: Hall coefficients"], "doubts": ["Some of these results are doubtful; see the notes after them."], "with_the_phonons'_scattering": {"method": "The linearised Boltzmann equation was solved at 295 K, at each functional's own 0 K lattice and without spin–orbit coupling, with harmonic phonons and their couplings from density-functional perturbation theory. It leaves out thermal expansion, anharmonicity, defects and all other scattering. The mean free path is ρλ over the resistivity, averaged over three axes.", "by_method": {"r²SCAN": {"Hall_coefficient_1e-10_m3_C": 1.04, "resistivity_uohm_cm": 4.22, "mean_free_path_nm": 18.3, "Hall_mobility_cm2_V_s": 25.0, "cell_lengths_A": [3.09, 3.09, 3.09]}, "PBEsol": {"Hall_coefficient_1e-10_m3_C": 1.13, "resistivity_uohm_cm": 4.98, "mean_free_path_nm": 15.3, "Hall_mobility_cm2_V_s": 23.0, "cell_lengths_A": [3.083, 3.083, 3.083]}, "RPBE": {"Hall_coefficient_1e-10_m3_C": 1.12, "resistivity_uohm_cm": 5.0, "mean_free_path_nm": 16.1, "Hall_mobility_cm2_V_s": 22.0, "cell_lengths_A": [3.153, 3.153, 3.153]}}, "the_resistivity's_lab_check": "This method missed its lab check. At room temperature the main method differed from the measured phonon-limited resistivities of 10 compounds by a factor of 1.6 on average (7 too low). Studies of one compound can differ by 70%. It differed from 16 less certain values, most of which include defects' resistance, by a factor of 1.9 on average (15 too low)."}, "Hall_coefficient_at_295_K_for_assumed_scattering_1e-10_m3_C": {"r²SCAN": {"equal_mean_free_paths": 0.94, "equal_relaxation_times": 0.493}, "PBEsol": {"equal_mean_free_paths": 1.04, "equal_relaxation_times": 0.498}, "LAK": {"equal_mean_free_paths": 0.977, "equal_relaxation_times": 0.563}, "HSE06": {"equal_mean_free_paths": 0.961, "equal_relaxation_times": 0.535}, "r²SCAN with spin–orbit coupling": {"equal_mean_free_paths": 0.955, "equal_relaxation_times": 0.545}}, "its_mean_for_equal_paths": {"sign": "All 5 methods with a value have it positive, though they share that assumption.", "range_across_methods_1e-10_m3_C": 0.1, "as_percent_of_their_mean_size": 10.0}, "from_that_mean": {"r²SCAN": {"sign": "as of holes", "Hall_density_1e22_per_cm3": 6.64, "Hall_density_per_atom": 0.98, "Hall_mobility_for_each_nm_of_path_cm2_V_s": 1.22}, "PBEsol": {"sign": "as of holes", "Hall_density_1e22_per_cm3": 6.02, "Hall_density_per_atom": 0.889, "Hall_mobility_for_each_nm_of_path_cm2_V_s": 1.36}, "LAK": {"sign": "as of holes", "Hall_density_1e22_per_cm3": 6.39, "Hall_density_per_atom": 0.943, "Hall_mobility_for_each_nm_of_path_cm2_V_s": 1.26}, "HSE06": {"sign": "as of holes", "Hall_density_1e22_per_cm3": 6.5, "Hall_density_per_atom": 0.959, "Hall_mobility_for_each_nm_of_path_cm2_V_s": 1.22}, "r²SCAN with spin–orbit coupling": {"sign": "as of holes", "Hall_density_1e22_per_cm3": 6.54, "Hall_density_per_atom": 0.965, "Hall_mobility_for_each_nm_of_path_cm2_V_s": 1.23}}, "by_band_in_r²SCAN_for_equal_paths": {"about": "The bands near the Fermi level, upwards in energy, but for those with next to no part. Two that a screw axis sticks together on a face of the zone count as one.", "bands": [{"percent_of_the_conductivity": 7.2, "part_of_the_mean_Hall_coefficient_1e-10_m3_C": 0.265}, {"percent_of_the_conductivity": 34.5, "part_of_the_mean_Hall_coefficient_1e-10_m3_C": 0.595}, {"percent_of_the_conductivity": 58.2, "part_of_the_mean_Hall_coefficient_1e-10_m3_C": 0.08}]}, "magnetoresistance": {"about": "The rise of the resistivity in a field, in % and to no finer than 0.001, for equal paths. It depends only on the field times the path. A mean is over fields and currents along x, y and z. These values have no lab check.", "transverse_mean": {"r²SCAN": {"100 T nm": 0.35, "1000 T nm": 17.0}, "PBEsol": {"100 T nm": 0.37, "1000 T nm": 18.0}, "LAK": {"100 T nm": 0.35, "1000 T nm": 17.0}, "HSE06": {"100 T nm": 0.32, "1000 T nm": 16.0}, "r²SCAN with spin–orbit coupling": {"100 T nm": 0.33, "1000 T nm": 17.0}}, "longitudinal_mean": {"r²SCAN": {"100 T nm": 0.06, "1000 T nm": 2.0}, "PBEsol": {"100 T nm": 0.061, "1000 T nm": 2.0}, "LAK": {"100 T nm": 0.06, "1000 T nm": 2.1}, "HSE06": {"100 T nm": 0.055, "1000 T nm": 1.8}, "r²SCAN with spin–orbit coupling": {"100 T nm": 0.05, "1000 T nm": 1.9}}}, "Fermi_surface": {"r²SCAN": {"rho_lambda_1e-16_ohm_m2": 7.73, "mean_speed_1e5_m_s": 8.17, "ballistic_conductance_1e15_S_m2": {"(001)": 0.956, "(110)": 0.967, "(111)": 1.0}}, "PBEsol": {"rho_lambda_1e-16_ohm_m2": 7.65, "mean_speed_1e5_m_s": 7.56, "ballistic_conductance_1e15_S_m2": {"(001)": 0.967, "(110)": 0.977, "(111)": 1.01}}, "LAK": {"rho_lambda_1e-16_ohm_m2": 7.73, "mean_speed_1e5_m_s": 8.22, "ballistic_conductance_1e15_S_m2": {"(001)": 0.96, "(110)": 0.965, "(111)": 0.997}}, "HSE06": {"rho_lambda_1e-16_ohm_m2": 7.85, "mean_speed_1e5_m_s": 9.72, "ballistic_conductance_1e15_S_m2": {"(001)": 0.945, "(110)": 0.947, "(111)": 0.981}}, "r²SCAN with spin–orbit coupling": {"rho_lambda_1e-16_ohm_m2": 7.77, "mean_speed_1e5_m_s": 8.05, "ballistic_conductance_1e15_S_m2": {"(001)": 0.955, "(110)": 0.96, "(111)": 0.992}}}, "at_0_K": {"Hall_coefficient_1e-10_m3_C": {"r²SCAN": {"equal_mean_free_paths": 0.938, "equal_relaxation_times": 0.492}}, "largest_change_of_a_component_with_finer_meshes_and_sheets_in_r²SCAN": {"equal_mean_free_paths": {"1e-10_m3_C": 0.001, "percent_of_the_largest_component": 0.1}, "equal_relaxation_times": {"1e-10_m3_C": 0.0, "percent_of_the_largest_component": 0.0}}}, "copper_calculated_likewise": {"Hall_coefficient_at_295_K_1e-10_m3_C": {"with_the_phonons'_scattering": {"r²SCAN": -0.399, "PBEsol": -0.389, "RPBE": -0.477}, "equal_mean_free_paths": {"r²SCAN": -0.357, "PBEsol": -0.358, "LAK": -0.35, "HSE06": -0.375}, "equal_relaxation_times": {"r²SCAN": -0.452, "PBEsol": -0.453, "LAK": -0.444, "HSE06": -0.472}}, "transverse_magnetoresistance_at_100_T_nm_percent": {"r²SCAN": 0.027, "PBEsol": 0.027, "LAK": 0.027, "HSE06": 0.028}}, "structure_in_r²SCAN": {"conventional_cell": {"lengths_A": [3.0904, 3.0904, 3.0904], "angles_deg": [90.0, 90.0, 90.0]}, "primitive_vectors_A": [[3.0904, 0.0, 0.0], [0.0, 3.0904, 0.0], [0.0, 0.0, 3.0904]], "fractional_sites": [["Mg", 0.0, 0.0, 0.0], ["Rh", 0.5, 0.5, 0.5]]}, "notes_on_the_results": {"doubts": ["In HSE06 the program warned of a possible lower state, with a gap or unpaired spins, though true metals can get that warning too. None was searched for."]}, "run_times": ["r²SCAN relaxation of the crystal, with a search for lower electronic states, in our DFT code (2 atoms): 21 s on 32 vCPUs (AMD EPYC 9755).", "r²SCAN Fermi sheets at 295 K, with their orbits in a magnetic field, in our DFT code (2 atoms): 151 s on 16 vCPUs (AMD EPYC 9755).", "r²SCAN Fermi sheets at 0 K, with their orbits in a magnetic field, in our DFT code, 2 runs (2 atoms): 7 to 18 s each on 16 vCPUs (AMD EPYC, Intel Xeon).", "PBEsol Fermi sheets at 295 K, with their orbits in a magnetic field, in our DFT code (2 atoms): 46 s on 16 vCPUs (AMD EPYC).", "LAK Fermi sheets at 295 K, with their orbits in a magnetic field, in our DFT code (2 atoms): 30 s on 16 vCPUs (AMD EPYC).", "HSE06 Fermi sheets at 295 K, with their orbits in a magnetic field, in our DFT code (2 atoms): 39 s on 16 vCPUs (AMD EPYC).", "r²SCAN with spin–orbit coupling Fermi sheets at 295 K, with their orbits in a magnetic field, in our DFT code (2 atoms): 32 s on 16 vCPUs (AMD EPYC).", "r²SCAN phonons and their Hall coefficient, in our DFT code (2 atoms): 132 s on 32 vCPUs (AMD EPYC).", "PBEsol relaxation of the crystal, with a search for lower electronic states, in our DFT code (2 atoms): 21 s on 32 vCPUs (AMD EPYC 9755).", "PBEsol phonons and their Hall coefficient, in our DFT code (2 atoms): 175 s on 32 vCPUs (AMD EPYC 9755).", "RPBE relaxation of the crystal, with a search for lower electronic states, in our DFT code (2 atoms): 23 s on 32 vCPUs (AMD EPYC).", "RPBE phonons and their Hall coefficient, in our DFT code (2 atoms): 82 s on 32 vCPUs (AMD EPYC)."]}